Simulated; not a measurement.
{"formula": "EuPdSb", "space_group": "Pnma", "property": "magnetic ground state among collinear orders", "method": {"name": "r²SCAN", "program": "dft", "known_error": "On compounds whose moments are Eu's in our tests, it told rightly whether a magnet has a net moment or is an antiferromagnet in 40 of 65, gave a net moment to 25 of the 51 antiferromagnets, and gave moments to all 6 that have no magnetic order. Its competing phases and elements may have used one too. Put on one zero, their energies agreed within 0.13 meV per atom in nine of ten, but about one magnetic run in fifty ended in another state."}, "notes": ["The moments are spins alone, and a site's is that within a sphere whose radius is about 0.4 of its atom's shortest bond.", "The values with spin–orbit coupling rest on a further run, with no atom moved and the spins started along c. All the others leave it out.", "r²SCAN can make the volume of a compound of divalent Eu 5% too small.", "r²SCAN puts europium's filled 4f states too high, which often closes a gap.", "r²SCAN can choose the wrong magnetic order in a metal."], "caution": "Some of these results are doubtful; see the notes after them.", "values": {"magnetic_order": "antiferromagnetic", "kind_of_order_is_decided_in_this_method": true, "net_moment_μB_per_formula_unit": 0.0, "site_moments_μB": {"Eu": [6.76, -6.76]}, "with_spin_orbit": {"sizes_of_spin_moments_μB": {"Eu": 6.72}}, "without_it_on_the_same_k_points": {"sizes_of_spin_moments_μB": {"Eu": 6.76}}, "list_of_orders": [{"order": "the ground state's order (spins opposed in none of the Eu–Eu pairs at 3.88 Å, half at 4.00 Å and all at 4.70 Å)", "energy_meV_per_magnetic_atom": -14.5}, {"order": "spins opposed in half of the Eu–Eu pairs at 3.88 Å, none at 4.00 Å and none at 4.70 Å", "energy_meV_per_magnetic_atom": -13.5}, {"order": "spins opposed in half of the Eu–Eu pairs at 3.88 Å, half at 4.00 Å and all at 4.70 Å", "energy_meV_per_magnetic_atom": -13.2}, {"order": "spins opposed in none of the Eu–Eu pairs at 3.88 Å, all at 4.00 Å and none at 4.70 Å", "energy_meV_per_magnetic_atom": -12.6}, {"order": "spins opposed in all of the Eu–Eu pairs at 3.88 Å, none at 4.00 Å and none at 4.70 Å", "energy_meV_per_magnetic_atom": -11.8}, {"order": "parallel spins", "energy_meV_per_magnetic_atom": 0}]}, "structure": {"cell": {"a": 7.625, "b": 4.701, "c": 7.959}, "sites": [["Eu", "4c", 0.0069, 0.25, 0.2031], ["Pd", "4c", 0.3144, 0.25, 0.9198], ["Sb", "4c", 0.198, 0.25, 0.5929]], "relaxed_in": "r²SCAN", "starting_structure": "a calculated one from the Materials Project"}, "measured": ["The measured magnetic order is antiferromagnetic, down to 4.2 K, by magnetic susceptibility (Malik and Adroja, Journal of Magnetism and Magnetic Materials, 1991).", "A real order can be non-collinear, or repeat over a longer distance than any of the few arrangements that are calculated."], "ground_state": {"method": "r²SCAN", "program": "dft", "energy_above_hull_meV_per_atom": 0}, "notes_on_the_results": {"notes": ["By their coarse meshes of k-points, the list's energies can be several meV off.", "Learned potentials relaxed some other structures of this formula and put them higher, and DFT didn't calculate them, so one may still be lower.", "Spins are parallel out to 3.88 Å, and opposed in half of the Eu–Eu pairs at 4.00 Å and in all at 4.70 Å. The spins form (010) layers 2.4 Å apart, two up and two down.", "This is the lowest state found from 11 collinear starts. The list's distances and energies, per Eu, are from rougher runs with fewer k-points, on the structure relaxed from parallel spins. With the full k-points, and relaxed only where that promised a gain, this state lies 15.1 meV per Eu below parallel spins. Relaxing this order promised next to no gain, so its structure is the one to which the parallel start relaxed. The list leaves out further states, from −10.1 up.", "By our own fit to the orders' energies, the couplings compete. So a non-collinear order, which this search leaves out, may be lower.", "Spin–orbit coupling takes the ground state's density of states at the Fermi level from 0.82 to 1.33 per eV per atom. So large a change may come from a sharp peak, and is then unreliable."]}}